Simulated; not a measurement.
{"formula": "EuHI", "space_group": "P4/nmm", "property": "band gap and magnetic moments under pressure", "method": {"name": "r²SCAN+rVV10, from cells of slightly less and more volume with the shape and atoms relaxed, at 0 K", "program": "dft", "known_error": "In our tests of r²SCAN on nine mostly stiff crystals without moments, the gap's dE/d ln V was on average 1.0 eV from the measured one and its dE/dP 7 meV per GPa, though a soft crystal's error per GPa can be many times that, and those tests say nothing of a magnet's slopes."}, "notes": ["Its molecules, chains or layers are only weakly bound to one another, so the modulus, and any slope per GPa, is rough.", "The slopes leave out spin–orbit coupling, which can change them.", "The remaining notes are on the crystal's structure and ground state.", "r²SCAN can make the volume of a compound of divalent Eu 5% too small.", "r²SCAN puts europium's filled 4f states too high, so the real gap may be much wider than r²SCAN's.", "With spin–orbit coupling a gap in r²SCAN+rVV10 is usually too narrow, so it needn't be nearer the real one than the gap without.", "r²SCAN+rVV10 can choose the wrong magnetic order, or give one to a crystal that really has none."], "caution": "Some of these results are doubtful; see the notes after them.", "structure": {"origin_choice": 2, "cell": {"a": 4.207, "c": 8.334}, "sites": [["Eu", "2c", 0.25, 0.25, 0.1499], ["H", "2a", 0.75, 0.25, 0], ["I", "2c", 0.25, 0.25, 0.6718]], "relaxed_in": "r²SCAN+rVV10", "starting_structure": "a calculated one, made by putting other elements into a structure from the Materials Project or the Crystallography Open Database and relaxing it with the learned potential PET-OMat"}, "values": {"gap_slope_with_pressure_meV_per_GPa": -81.6, "gap_slope_with_log_volume_eV": 1.39, "least_direct_gap_slope_with_log_volume_eV": 0.92, "log_moment_slope_with_log_volume": 0.0, "hydrostatic_bulk_modulus_GPa": 17.1}, "ground_state": {"method": "r²SCAN+rVV10", "program": "dft", "energy_above_hull_meV_per_atom": 0, "band_gap_eV": 0.85, "band_gap_with_spin_orbit_eV": 0.63, "magnetic_order": "ferromagnetic"}, "notes_on_the_results": {"notes": ["With 2% less and more volume (steps of 0.02 in ln V), and the shape and atoms relaxed, in the same magnetic order, the pressure changes by +0.36 and −0.32 GPa, which is a bulk modulus of 17.1 GPa. Each 1% of volume changes a by −0.04% and c by 1.08%.", "The r²SCAN+rVV10 gap changes by −32 meV when squeezed and by +24 meV when stretched, so dE/d ln V is 1.39 eV and dE/dP is −81.6 meV per GPa.", "The least direct gap changes by −19 meV when squeezed and by +17 meV when stretched, so its dE/d ln V is 0.92 eV and its dE/dP is −53.6 meV per GPa.", "The integral of the spin density's size, which is 2.38 μB per atom, changes by 0.00% when squeezed and by +0.01% when stretched, so d ln m/d ln V is 0.00. The net moment doesn't change.", "A slope of under 1 eV in the volume is within the method's error, so even its sign is unsure."]}, "run_times": {"this_property": ["r²SCAN+rVV10 relaxation in a fixed cell, 5 runs (6 atoms, 294 k-points, spin-polarised): from 9 s (4 steps) to 19 s (1 step) on 16 vCPUs, summing to 64 s.", "r²SCAN+rVV10 single point with band energies, 3 runs (6 atoms, 294 k-points, bands at 28 k-points, spin-polarised): 14 to 15 s each on 4 vCPUs (AMD EPYC), summing to 44 s.", "Together these used 20 vCPU-minutes."]}}